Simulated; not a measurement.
{"formula": "MgCd3Te4", "space_group": "P-43m", "property": "point defect", "of": {"defect": "Li on Mg's site"}, "method": {"name": "HSE06 supercell at one k-point, with the atoms held where r²SCAN+rVV10 left them after a search in PBEsol, and corrected for its size", "program": "VASP 6.6.1, with our DFT code for the band gap and the permittivities, and pydefect 0.10.1 for the correction", "known_error": "Only two deep acceptors' levels were checked, which were 0.06 and 0.13 eV deeper than measured; it binds localised holes less deeply than our study in r²SCAN, by up to 2 eV in the widest gaps."}, "notes": ["Charges from +1 to −1 were calculated, in a supercell of 48 atoms whose images lie 11.3 Å apart. There, at one mean-value k-point, away from Γ, VASP relaxed eight defect structures with PBEsol, and then, with r²SCAN+rVV10, the best at each charge that the defect held. A relaxation stops, often at its first step in the second functional, once it is predicted to gain under 4 meV more in the first or 8 meV in the second, and that gain is counted. One that runs out of steps may have up to 50 meV left. The size correction (after Kumagai and Oba) uses a static permittivity of 9.5.", "This Li has no valence electron left to give once the defect's charge is −1, so at +1 the further holes are on the host's atoms, some of which may have formed a new bond. Only the nearest neighbours are listed, so longer bonds may be left out.", "The remaining notes are on the crystal's structure and ground state.", "The gap in r²SCAN+rVV10 is typically 20 to 30% too narrow, by our tests.", "With spin–orbit coupling a gap in r²SCAN+rVV10 is usually too narrow, so it needn't be nearer the real one than the gap without."], "caution": "Some of these results are doubtful; see the notes after them.", "values": {"host_band_gap_eV": 2.0, "stable_charges": [1, -1], "further_charges_may_be_stable": true, "transition_levels": [{"charges": "+1/-1", "above_valence_band_eV": 0.12, "below_conduction_band_eV": 1.87}]}, "structure": {"cell": {"a": 6.496}, "sites": [["Mg", "1a", 0, 0, 0], ["Cd", "3c", 0, 0.5, 0.5], ["Te", "4e", 0.2472, 0.2472, 0.2472]], "relaxed_in": "r²SCAN+rVV10", "starting_structure": "an ordered model of a disordered alloy, made by putting other elements into a structure from the Materials Project or the Crystallography Open Database and relaxing it with the learned potential PET-OMat"}, "ground_state": {"method": "r²SCAN+rVV10", "program": "our DFT code", "energy_above_hull_meV_per_atom": 2, "magnetic_order": "none"}, "repeats": [{"of": "the study of a defect in HSE06", "report": ["Our DFT code repeated one HSE06 run for each charge that counts, on the structure that was picked from VASP's runs, with its own PAW files. Counting from the valence-band top, it has (+1/0) at 0.12 eV; (0/−1) shallow, about 0.12 eV from the valence-band top by a hydrogen-like model, where VASP has (+1/−1) at 0.12 eV. VASP's values are in brackets. Any hydrogen-like estimate comes from our DFT code's own mass. The gap, the step from the supercell's k-point to the true valence-band top and the permittivity weren't repeated. Our DFT code's orbitals weren't examined, so VASP's runs decide which states count. A shallow level is a hydrogen-like estimate, and the search for a deeper state wasn't repeated."], "run_times": {"this_calculation": ["Our DFT code, HSE06 single point, 4 runs (48 atoms, 1 k-point): from 87 s (charged cell) to 4.3 min (spin-polarised) on 16 vCPUs, summing to 10 min.", "pydefect, finite-size charge corrections, 2 runs: 3 s each on 4 vCPUs (AMD EPYC).", "Our DFT code, r²SCAN+rVV10 single point with band energies (8 atoms, 5×5×5 k-mesh, bands at 26 k-points): 10 s on 4 vCPUs (AMD EPYC).", "Together these used 2.7 vCPU-hours."]}}], "notes_on_the_results": {"notes": ["VASP then ran HSE06 on four of the defect's structures and on the perfect cell, with the atoms held. Those are the states that were stable in r²SCAN or might become so, and the hybrid hasn't tested any other charge. The valence-band top is the perfect cell's highest level, moved by r²SCAN's step from its k-point to the true top, and the gap of 2.0 eV is HSE06's by our DFT code. These values leave out spin–orbit coupling, which narrows the ground state's gap by 0.26 eV.", "As the Fermi level rises through the gap, the defect's charge goes from +1 to −1. (+1/−1) lies 0.12 eV above the valence-band top and 1.87 eV below the conduction-band bottom. It takes more than one electron at once, but there the charge 0 lies 0.01 eV higher by a hydrogen-like estimate, so near that a negative U isn't shown.", "Counting from the valence-band top, the study from r²SCAN+rVV10's energies, in the same gap, has (0/−1) at 0.13 eV. That study's energy at a charge of 0 isn't plain r²SCAN's, whose self-interaction tends to spread a carrier. The trapped hole's energy is taken from its orbital, as calculated in the same structure without that carrier.", "At a charge of −1, it has 4 Te at 2.71 Å, where Mg had 4 Te at 2.78 Å. At a charge of +1, it has 4 Te at 2.59 to 2.77 Å, where Mg had 4 Te at 2.78 Å, and lies 0.5 Å off the site, and 2 Te atoms have moved 0.9 Å off their sites.", "No starting structure put a second hole into the first one's distortion, so a state with two may lie lower than any here, which would deepen its level or add one.", "A charge of 0 came out stable in r²SCAN, and here its energy is only an estimate, so the level that skips it may be false."]}, "run_times": {"this_property": ["Our DFT code, r²SCAN single point, 2 runs (8 atoms): 6 s (32 k-points) and 10 s (128 k-points) on 4 vCPUs (AMD EPYC).", "Our DFT code, r²SCAN single point with band energies, 3 runs (8 atoms): from 8 s (32 k-points, bands at 8 k-points) to 9 s (32 k-points, bands at 19 k-points) on 4 vCPUs (AMD EPYC), summing to 25 s.", "Our DFT code, HSE06 single point with band energies (8 atoms, 32 k-points, bands at 1 k-point): 18 s on 16 vCPUs (AMD EPYC).", "Our DFT code, r²SCAN DFPT Γ-point phonons, permittivity and Born charges with their ground state (8 atoms, 54 k-points, 54-point k-mesh for the density and further k-points of its own for the field's response): 40 s on 16 vCPUs (AMD EPYC).", "pydefect, finite-size charge corrections, 12 runs: 2 to 3 s each on 4 vCPUs, summing to 25 s.", "Its runs, timed or not, include those on the perfect crystal, and the semilocal search for the defect's structures."]}}